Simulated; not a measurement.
{"formula": "CaGa2As2", "space_group": "P6_3/mmc", "property": "point defect", "of": {"defect": "As vacancy"}, "method": {"name": "HSE06 supercell at one k-point, with the atoms held where r²SCAN left them after a search in PBEsol, and corrected for its size", "program": "VASP 6.6.1, with our DFT code for the band gap and the permittivities, and pydefect 0.10.1 for the correction"}, "notes": ["Charges from +3 to −3 were calculated, in a supercell of 70 atoms whose images lie 10.5 Å apart. There, at one mean-value k-point, away from Γ, VASP relaxed 17 defect structures with PBEsol, and then, with r²SCAN, the best at each charge that the defect held. A relaxation stops, often at its first step in the second functional, once it is predicted to gain under 4 meV more in the first or 8 meV in the second, and that gain is counted. One that runs out of steps may have up to 50 meV left. The size correction (after Kumagai and Oba) uses a static permittivity of 16 to 20 by axis, from our DFT code's perturbation theory with r²SCAN. That functional gives this crystal a direct gap of only 0.44 eV, so the permittivity is a rough one, from a coarse k-mesh that avoids the points of high symmetry."], "caution": "Some of these results are doubtful; see the notes after them.", "values": {"host_band_gap_eV": 0.48}, "structure": {"cell": {"a": 3.975, "c": 16.729}, "sites": [["Ca", "2a", 0, 0, 0], ["Ga", "4f", "1/3", "2/3", 0.1769], ["As", "4f", "1/3", "2/3", 0.6153]], "relaxed_in": "r²SCAN", "starting_structure": "a guess, made by putting other elements into another crystal's structure, and relaxing or resizing it with learned potentials"}, "ground_state": {"method": "r²SCAN", "program": "our DFT code", "energy_above_hull_meV_per_atom": 0, "magnetic_order": "none"}, "notes_on_the_results": {"notes": ["VASP then ran HSE06 on three of the defect's structures and on the perfect cell, with the atoms held. Those are the states that were stable in r²SCAN or might become so, and the hybrid hasn't tested any other charge. The valence-band top is the perfect cell's highest level, moved by r²SCAN's step from its k-point to the true top, and the gap of 0.5 eV is HSE06's by our DFT code.", "As the Fermi level rises through the gap, the defect's charge seems to go from 0 to −1, then −3. (0/−1) isn't settled: at a charge of 0, not every starting structure settled in the search for a distortion that traps its hole. (−1/−3) isn't settled: at a charge of −2, its hole might trap itself in so polar a crystal, and no distortion that would trap it was calculated. Whatever that state's energy, the charges −1 and −3 cross 0.46 eV above the valence-band top and 0.02 eV below the conduction-band bottom. The charge of −1 may not be stable at all, since the state at a charge of −2 may lie lower. It isn't known whether the defect can turn positive.", "Counting from the valence-band top, the study from r²SCAN's energies, in the same gap, has (0/−1) not settled; (−1/−3) unsettled at 0.32 eV. Not all of that study's levels are settled.", "At a charge of −1, its 3 nearest Ga (at first 2.52 Å away) move about 0.45 Å inwards, and its 3 nearest Ca (at first 3.00 Å away) move by under 0.05 Å on average. At a charge of −3, its 3 nearest Ga (at first 2.52 Å away) move about 0.6 Å inwards, and its 3 nearest Ca (at first 3.00 Å away) move about 0.1 Å inwards.", "These further numbers aren't settled. By HSE06's own states, at 0, −1 and −3, (0/−1) lies 0.17 eV inside the valence band.", "The remaining notes are on the crystal's structure and ground state.", "In r²SCAN, a gap as narrow as this crystal's is often half the real one, or less."], "on_the_method": {"known_error": "This sort of defect wasn't checked systematically, but donors' levels deeper than 0.1 eV were 0.3 eV from measured ones on average, and anion vacancies' 0.5 eV."}}, "run_times": {"this_property": ["Our DFT code, r²SCAN single point (10 atoms, 72 k-points): 11 s on 4 vCPUs (Intel Xeon).", "Our DFT code, HSE06 single point with band energies, 2 runs (10 atoms, 98 k-points): 47 s (bands at 1 k-point) and 58 s (bands at 3 k-points) on 16 vCPUs (AMD EPYC).", "Our DFT code, r²SCAN single point with band energies (10 atoms, 128 k-points, bands at 4 k-points): 11 s on 4 vCPUs (Intel Xeon).", "Our DFT code, r²SCAN DFPT permittivity and Born charges with their ground state (10 atoms, 72 k-points): 87 s on 16 vCPUs (AMD EPYC).", "Our DFT code, r²SCAN DFPT Γ-point phonons with their ground state (10 atoms, 72 k-points): 12 min on 16 vCPUs (Intel Xeon).", "pydefect, finite-size charge corrections, 23 runs: 2 to 4 s each on 4 vCPUs, summing to 58 s.", "Its runs, timed or not, include those on the perfect crystal, and the semilocal search for the defect's structures."]}}